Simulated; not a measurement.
{"formula": "Ag3Mn3TiS8", "space_group": "R-3m", "property": "band gap", "method": {"name": "HSE06, without phonons or spin–orbit coupling", "program": "dft", "known_error": "In our tests HSE06 and r²SCAN disagreed on which magnets are half-metals, as on Co₂MnSi and Co₂FeSi, and we have no test of one spin's gap against measurement."}, "notes": ["HSE06 exaggerates a metal's splitting of the spins, and can make a half-metal of one that really has no such gap, or no moments.", "The calculation keeps the crystal's symmetry, so it could miss a gap that needs orbitals or charges to order, or atoms to pair.", "The remaining notes are on the crystal's structure and ground state.", "Without a U, r²SCAN can turn an insulating sulfide or selenide with moments into a metal, as r²SCAN did GaV₄S₈ in our tests, though most such metals had no gap in HSE06 either.", "r²SCAN can give a metal moments that are too large, or that the real one lacks, and can choose the wrong order."], "values": {"band_gap_eV": 0.0, "gap_of_one_spin_eV": 1.87}, "structure": {"cell": {"a": 7.093, "c": 19.056}, "sites": [["Ag", "9d", 0.5, 0, 0.5], ["Mn", "9e", 0.5, 0, 0], ["Ti", "3a", 0, 0, 0], ["S", "6c", 0, 0, 0.2575], ["S", "18h", 0.1668, 0.8332, 0.5957]], "relaxed_in": "r²SCAN", "starting_structure": "a calculated one from the Alexandria database"}, "ground_state": {"method": "r²SCAN", "program": "dft", "energy_above_hull_meV_per_atom": 23, "band_gap_eV": 0.0, "magnetic_order": "ferromagnetic"}, "notes_on_the_results": {"notes": ["It is a half-metal in HSE06: the minority spin has a gap of 1.87 eV, with the Fermi level about 0.6 eV above the gap's lower edge.", "In r²SCAN it is a half-metal too."]}, "run_times": {"this_property": ["HSE06 single point with band energies (15 atoms, 4×4×4 k-mesh, bands at 7 k-points, spin-polarised): 99 s on 16 vCPUs (AMD EPYC).", "HSE06 single point with band energies (15 atoms, 4×4×4 k-mesh, bands at 7 k-points, spin-polarised): 73 s on 32 vCPUs (AMD EPYC).", "PBEsol+U single point, 2 runs (15 atoms, 2×2×2 k-mesh, spin-polarised): 6 to 7 s each on 4 vCPUs (AMD EPYC).", "PBEsol+U search for the lowest filling of the orbitals (15 atoms, 2×2×2 k-mesh, spin-polarised, light settings): 8 s on 4 vCPUs (AMD EPYC).", "Together these used 67 vCPU-minutes."]}}